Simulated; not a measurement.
{"formula": "Ta2RuRh", "space_group": "I4/mmm", "property": "relaxed structure and formation energy", "method": {"name": "r²SCAN", "program": "dft", "known_error": "On alloys and other crystals with few anions or none in our tests, it missed measured formation enthalpies by 0.05 eV per atom and volumes by 1.5% on average. Its competing phases and elements may have used any of our builds. Put on one zero, their energies agreed within 0.13 meV per atom in nine of ten, but about one magnetic run in fifty ended in another state."}, "notes": ["A learned potential took the relaxation's first steps, and DFT finished it. No distortion of lower symmetry was looked for, except any that an order of spins or orbitals brings, so the crystal may be unstable against one.", "The values with spin–orbit coupling rest on a further run, with no atom moved. All the others leave it out.", "The hull is built from a list of measured and predicted phases of these elements, in the same method. Most of those were relaxed by a learned potential and then loosely by DFT, which in a few left the potential's cell as it was.", "In our tests the cohesive energies of 22 transition metals missed by 0.4 eV per atom on average, and a compound carries its elements' errors in proportion.", "The states at the Fermi level are averaged over about 0.1 eV.", "The formation energy is relative to bcc Ta, hcp Ru and fcc Rh.", "Our list of phases has no other structure of this formula, so none was compared."], "values": {"formation_energy_eV_per_atom": -0.392, "energy_above_hull_meV_per_atom": 85, "cohesive_energy_eV_per_atom": 7.3, "band_gap_eV": 0.0, "states_at_fermi_level_per_eV_per_atom": 1.02, "unenhanced_sommerfeld_coefficient_mJ_per_K2_per_mol_of_atoms": 2.41, "density_g_per_cm3": 14.95, "volume_Å3_per_atom": 15.72, "magnetic_order": "none", "formation_energy_with_spin_orbit_eV_per_atom": -0.398, "band_gap_with_spin_orbit_eV": 0.0, "states_at_fermi_level_with_spin_orbit_per_eV_per_atom": 1.03, "dimensions_of_bonding": 3, "is_polar": false, "nearest_neighbours_Å": {"Ta–Rh": 2.76, "Ta–Ru": 2.76}, "neighbours": {"Ta": "4 Ru at 2.76 Å, 4 Rh at 2.76 Å and 4 Ta at 2.95 Å [cuboctahedron]", "Ru": "8 Ta at 2.76 Å and 4 Rh at 2.95 Å [cuboctahedron]", "Rh": "8 Ta at 2.76 Å and 4 Ru at 2.95 Å [cuboctahedron]"}, "lowest_mixture_of_other_formulas": [{"formula": "TaRu", "space_group": "P2/m", "share_of_atoms": 0.5, "formation_energy_eV_per_atom": -0.429, "structure_is_from": "our own calculations"}, {"formula": "TaRh2", "space_group": "I4_1/amd", "share_of_atoms": 0.3, "formation_energy_eV_per_atom": -0.633, "structure_is_from": "our own calculations"}, {"formula": "Ta3Rh", "space_group": "Pm-3n", "share_of_atoms": 0.2, "formation_energy_eV_per_atom": -0.364, "structure_is_by_analogy": true}], "energy_above_that_mixture_meV_per_atom": 85}, "structure": {"cell": {"a": 4.165, "c": 7.248}, "sites": [["Ta", "4d", 0, 0.5, 0.25], ["Ru", "2a", 0, 0, 0], ["Rh", "2b", 0, 0, 0.5]], "relaxed_in": "r²SCAN", "before_relaxation": {"source": "a calculated one from the Alexandria database", "space_group": "I4/mmm", "cell": {"a": 4.175, "c": 7.364}, "sites": [["Ta", "4d", 0, 0.5, 0.25], ["Ru", "2a", 0, 0, 0], ["Rh", "2b", 0, 0, 0.5]]}}, "notes_on_the_results": {"notes": ["No lower state came from starting with parallel or opposed spins."]}, "run_times": {"relaxation_and_ground_state": ["The learned potential PET-MAD, first guess at the structure, which DFT may not use (4 atoms): 12 s on 4 vCPUs (Intel Xeon).", "r²SCAN single point, 13 runs: from 4 s (4 atoms, 600 k-points, light settings) to 14 s (8 atoms, 300 k-points, spin-polarised, light settings) on 4 vCPUs (AMD EPYC), summing to 1.7 min.", "r²SCAN single point (8 atoms, 300 k-points, spin-polarised, light settings): 9 s on 16 vCPUs (AMD EPYC).", "r²SCAN relaxation (4 atoms, 600 k-points, 6 steps): 8 s on 4 vCPUs (AMD EPYC).", "r²SCAN relaxation (4 atoms, 3,456 k-points, 5 steps): 7 s on 16 vCPUs (AMD EPYC).", "r²SCAN single point with band energies (4 atoms, 800 k-points, bands at 301 k-points): 12 s on 4 vCPUs (AMD EPYC).", "r²SCAN single point with density of states (4 atoms, 14×14×14 k-mesh): 14 s on 4 vCPUs (AMD EPYC).", "r²SCAN+SOC single point with density of states (4 atoms, 14×14×14 k-mesh): 19 s on 16 vCPUs (AMD EPYC).", "Together these used 19 vCPU-minutes."]}}